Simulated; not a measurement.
{"formula": "KLi6TaO6", "space_group": "R-3m", "property": "relaxed structure and formation energy", "method": {"name": "r²SCAN", "program": "dft", "known_error": "On oxides and halides in our tests, it missed measured formation enthalpies by 0.07 eV per atom and volumes by 1% on average. Its competing phases and elements may have used any of our builds. Put on one zero, their energies agreed within 0.13 meV per atom in nine of ten, but about one magnetic run in fifty ended in another state."}, "notes": ["A learned potential took the relaxation's first steps, and DFT finished it. No distortion of lower symmetry was looked for, except any that an order of spins or orbitals brings, so the crystal may be unstable against one.", "The values with spin–orbit coupling rest on a further run, with no atom moved. All the others leave it out.", "The hull is built from a list of measured and predicted phases of these elements, in the same method. Most of those were relaxed by a learned potential and then loosely by DFT, which in a few left the potential's cell as it was.", "In our tests the cohesive energies of 22 transition metals missed by 0.4 eV per atom on average, and a compound carries its elements' errors in proportion.", "The formation energy is relative to bcc K, bcc Li, bcc Ta and O₂ molecules.", "Our list of phases has no other structure of this formula, so none was compared.", "In a wide-gap oxide of Ti, V, Nb, Ta, Mo or W, the gap in r²SCAN is typically 0 to 15% below the measured edge of absorption, by our tests."], "values": {"formation_energy_eV_per_atom": -2.389, "energy_above_hull_meV_per_atom": 0, "cohesive_energy_eV_per_atom": 4.91, "band_gap_eV": 5.03, "gap_is_direct": false, "least_direct_gap_eV": 5.2, "density_g_per_cm3": 4.27, "volume_Å3_per_atom": 9.94, "magnetic_order": "none", "formation_energy_with_spin_orbit_eV_per_atom": -2.388, "band_gap_with_spin_orbit_eV": 4.94, "least_direct_gap_with_spin_orbit_eV": 5.12, "dimensions_of_bonding": 3, "is_polar": false, "nearest_neighbours_Å": {"Li–O": 1.94, "Ta–O": 2.01, "K–Li": 2.94}, "neighbours": {"K": "12 Li at 2.94 Å and 12 O (6 at 3.01 and 6 at 3.05 Å) [distorted KO₁₂ icosahedron]", "Li": "4 O at 1.94 Å, 5 Li (2 at 2.40, 1 at 2.55 and 2 at 2.82 Å), 1 Ta at 2.82 Å and 2 K at 2.94 Å", "Ta": "6 O at 2.01 Å [TaO₆ octahedron]", "O": "4 Li at 1.94 Å, 1 Ta at 2.01 Å and 2 K at 3.01 and 3.05 Å"}, "shortest_distances_of_other_pairs_Å": {"K–Ta": 3.59}, "lowest_mixture_of_other_formulas": [{"formula": "Li8Ta2O9", "space_group": "P-1", "share_of_atoms": 0.452, "formation_energy_eV_per_atom": -2.616, "structure_is_by_analogy": true}, {"formula": "Li2O", "space_group": "Fm-3m", "share_of_atoms": 0.357, "formation_energy_eV_per_atom": -1.982, "structure_is_from": "the Materials Project"}, {"formula": "K3TaO4", "space_group": "P-1", "share_of_atoms": 0.191, "formation_energy_eV_per_atom": -2.459, "structure_is_by_analogy": true}], "energy_above_that_mixture_meV_per_atom": -29}, "structure": {"cell": {"a": 8.191, "c": 7.188}, "sites": [["K", "3a", 0, 0, 0], ["Li", "18g", 0.3441, 0, 0.5], ["Ta", "3b", 0, 0, 0.5], ["O", "18h", 0.1187, 0.8813, 0.6531]], "relaxed_in": "r²SCAN", "before_relaxation": {"source": "a calculated one from the Materials Project", "space_group": "R-3m", "cell": {"a": 8.317, "c": 7.29}, "sites": [["K", "3a", 0, 0, 0], ["Li", "18g", 0.3435, 0, 0.5], ["Ta", "3b", 0, 0, 0.5], ["O", "18h", 0.118, 0.882, 0.6531]]}}, "notes_on_the_results": {"notes": ["Through its 4 O, Li shares edges with 3 Li and 1 Ta, and corners with 6 Li (Li–O–Li 93 to 136°) and 2 Ta. Through its 6 O, Ta shares edges with 6 Li, and corners with 12 Li. That count leaves out K.", "The relaxed crystal is itself among the listed phases, one from the Materials Project, and the Materials Project or the COD lists a sample in its space group.", "No moments survive from a start with parallel spins.", "The band gap is indirect, from Γ to the zone-boundary point k = (0.5, 0.5, 0). The least direct gap lies at Γ. Here k is in the reciprocal axes of the conventional cell."]}, "run_times": {"relaxation_and_ground_state": ["r²SCAN single point, 3 runs (14 atoms): from 5 s (54 k-points) to 9 s (7×7×7 k-mesh) on 4 vCPUs (AMD EPYC), summing to 22 s.", "r²SCAN relaxation (14 atoms, 80 k-points, 5 steps): 9 s on 4 vCPUs (AMD EPYC).", "r²SCAN single point with band energies, 2 runs (14 atoms, 80 k-points): 8 s (bands at 26 k-points) and 11 s (bands at 65 k-points) on 4 vCPUs (AMD EPYC).", "r²SCAN+SOC single point with band energies (14 atoms, 54 k-points, bands at 10 k-points): 6 s on 16 vCPUs (AMD EPYC).", "Together these used 4.9 vCPU-minutes."]}}